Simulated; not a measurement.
{"formula": "Sr3SnO", "space_group": "Pm-3m", "property": "plasma frequency and Fermi velocity", "method": {"name": "r²SCAN+rVV10", "program": "The DFT code and BoltzTraP2 26.3.1", "known_error": "In our tests on 28 metals, its plasma frequencies missed the measured ones by 13% in the median and were mostly too high, most of all in the magnets Fe and FeSn, at 1.7 and 2.6 times the measured."}, "caution": "Some of these results are doubtful; see the notes after them.", "values": {"plasma_frequency_eV": null, "rms_fermi_velocity_1e5_m_per_s": null, "resistivity_times_mean_free_path_1e-16_ohm_m2": null}, "structure": {"cell": {"a": 5.122}, "sites": [["Sr", "3c", 0, 0.5, 0.5], ["Sn", "1a", 0, 0, 0], ["O", "1b", 0.5, 0.5, 0.5]], "relaxed_in": "r²SCAN+rVV10", "starting_structure": "a calculated one from the Materials Project"}, "ground_state": {"method": "r²SCAN+rVV10", "program": "dft", "energy_above_hull_meV_per_atom": 0, "magnetic_order": "none"}, "notes_on_the_results": {"notes": ["BoltzTraP2 interpolated the bands from 910 irreducible k-points. The sums over the Fermi surface are at 300 K, without spin–orbit coupling. The plasma frequency is Drude's, unscreened. All electrons are taken to have one mean free path λ, which isn't calculated. Correlations that make electrons heavier are left out. The figures below failed a check, so they are only a guide, and aren't given as values.", "The plasma frequency is 0.22 eV in all directions. The root-mean-square velocity is 4.85 × 10⁵ m/s.", "The resistivity times λ is 5300 × 10⁻¹⁶ Ω m² in all directions. A product of over 999 isn't given as a value, since it is only rough, and the k-mesh's noise can make it far too low.", "With under 0.02 states per eV and atom at the Fermi level the sums are unsure, since the k-meshes may miss or misjudge such small pockets of carriers. The valence and conduction bands overlap by next to nothing, if at all, so the number of carriers depends strongly on the temperature.", "These figures aren't settled: between the two densest k-meshes that were used, the plasma frequency differs by 8%.", "These figures fail our check of the slopes at some points, where the interpolated ones are about 6% too shallow.", "The remaining notes are on the crystal's structure and ground state.", "The ground state's bands, in r²SCAN+rVV10, touch or overlap only slightly, and that functional can close a real gap."]}, "run_times": {"this_property": ["r²SCAN+rVV10 single point with band energies, 3 runs (5 atoms, 500 k-points): from 12 s (bands at 168 k-points) to 14 s (bands at 70 k-points) on 4 vCPUs (AMD EPYC), summing to 39 s.", "r²SCAN+rVV10 single point with band energies, 6 runs (5 atoms, 500 k-points): from 5 s (bands at 320 k-points) to 12 s (bands at 385 k-points) on 16 vCPUs (AMD EPYC), summing to 53 s.", "BoltzTraP2, band interpolation and Boltzmann transport, 5 runs (5 atoms, 5 bands): from 4 s (35 irreducible k-points) to 16 s (910 irreducible k-points) on 4 vCPUs (AMD EPYC), summing to 38 s.", "Together these used 19 vCPU-minutes."]}}